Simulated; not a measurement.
{"formula": "Pb2SnO4", "space_group": "P4_2/mbc", "property": "dielectric response", "method": {"name": "r²SCAN perturbation theory, at 0 K", "program": "dft", "known_error": "In our tests of r²SCAN on salts of Pb or Bi, without spin–orbit coupling, the static permittivity was typically 17% from the measured one and up to 68% (12 crystals), and no electronic permittivity under 10 was compared with a measurement."}, "notes": ["The indices and the reflectance, at normal incidence, hold well below the gap and above the vibrations, and the polarisability is by Clausius and Mossotti's relation. A single permittivity is a mean over directions, and the single index and the reflectance follow from the mean electronic permittivity. The principal indices are listed lowest first, and the birefringence is their spread.", "Tensors have x along a and y in the plane of a and b, and a Born tensor is that of the atom at its site's listed position, with a row for each direction of the field. An element's sites are numbered in the structure's order.", "The listed frequencies are harmonic, at Γ and transverse, with each degenerate set given once. Stability away from Γ wasn't calculated.", "The remaining notes are on the crystal's structure and ground state.", "The gap in r²SCAN is typically 20 to 30% too narrow, by our tests.", "With spin–orbit coupling a gap in r²SCAN is usually too narrow, so it needn't be nearer the real one than the gap without."], "caution": "The crystal's structure or ground state is in some doubt; see the notes after the results.", "structure": {"cell": {"a": 8.807, "c": 6.347}, "sites": [["Pb", "8h", 0.1431, 0.1617, 0], ["Sn", "4d", 0, 0.5, 0.25], ["O", "8g", 0.335, 0.835, 0.25], ["O", "8h", 0.0962, 0.6231, 0]], "relaxed_in": "r²SCAN", "starting_structure": "a calculated one from the Materials Project"}, "values": {"static_permittivity": 12.8, "electronic_permittivity": 4.84, "ionic_permittivity": 8.0, "refractive_index": 2.2, "principal_refractive_indices": [2.194, 2.194, 2.211], "birefringence": 0.017, "reflectance_below_the_gap": 0.141, "electronic_polarisability_Å3_per_formula_unit": 16.5, "static_permittivity_tensor": [[13.3, 0, 0], [0, 13.3, 0], [0, 0, 12.0]], "electronic_permittivity_tensor": [[4.81, 0, 0], [0, 4.81, 0], [0, 0, 4.89]], "born_charges_e": [{"site": "Pb", "mean": 2.81, "tensor": [[2.85, -0.54, 0], [-0.62, 2.88, 0], [0, 0, 2.71]]}, {"site": "Sn", "mean": 4.02, "tensor": [[3.79, -0.3, 0], [-0.3, 3.79, 0], [0, 0, 4.48]]}, {"site": "O1", "mean": -2.4, "tensor": [[-2.22, -0.24, 0.78], [-0.24, -2.22, -0.78], [0.94, -0.94, -2.74]]}, {"site": "O2", "mean": -2.43, "tensor": [[-3.29, -0.2, 0], [-0.45, -1.78, 0], [0, 0, -2.21]]}], "infrared_active_frequencies_cm-1": [60, 69, 85, 93, 139, 159, 176, 245, 316, 348, 411, 413, 464, 486, 550, 561], "permittivity_that_each_adds": [0.27, 1.36, 0.48, 0.16, 0.1, 0.46, 1.13, 0.0, 0.52, 0.79, 1.23, 0.29, 0.83, 0.19, 0.16, 0.03], "other_optical_frequencies_cm-1": [35, 46, 55, 56, 76, 79, 82, 86, 94, 97, 110, 115, 120, 129, 135, 143, 167, 188, 193, 199, 273, 290, 299, 301, 335, 344, 375, 398, 405, 434, 437, 461, 489, 494, 503, 522, 523, 534, 563, 571, 581, 605, 610, 615], "highest_polar_longitudinal_frequency_cm-1": 602}, "measured": ["Measured: refractive index 2.29 (lead-tin yellow type I, at 589 nm)."], "ground_state": {"method": "r²SCAN", "program": "dft", "energy_above_hull_meV_per_atom": 0, "magnetic_order": "none"}, "notes_on_the_results": {"notes": ["Of the 8.00 that the ions add to the mean permittivity, 1.36 comes from the vibration at 69 cm⁻¹ (kinetic energy 93% Pb), 1.23 from that at 411 cm⁻¹ (85% O and 14% Sn) and 1.13 from that at 176 cm⁻¹ (40% Sn, 39% Pb and 22% O). The lowest vibration that adds 0.1 or more is at 60 cm⁻¹ (75% Pb and 17% Sn), and adds 0.27. The polar vibrations' mean frequency, weighted by what each adds and taken over inverse squares, is 123 cm⁻¹.", "The lowest optical vibration's kinetic energy is 83% Pb and 11% O, and the highest one's 99% O.", "The structure's symmetry forbids piezoelectricity.", "The remaining notes are on the crystal's structure and ground state.", "The ground state's band edges weren't searched for again with spin–orbit coupling, so its gap with that may be too wide."]}, "run_times": {"this_property": ["r²SCAN DFPT Γ-point phonons, permittivity and Born charges with their ground state (28 atoms, 45 k-points, further k-points of its own for the field's response): 2.2 min on 16 vCPUs (AMD EPYC)."]}}